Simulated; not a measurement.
{"formula": "CaHfSe3", "space_group": "P6_3/mmc", "property": "band gap", "method": {"name": "HSE06, without phonons or spin–orbit coupling, but for the values that name the coupling", "program": "dft", "known_error": "In our tests HSE06 closed several narrow gaps, of up to 0.3 eV, and an optical one of 0.75 eV. A zero can also be false where the real crystal has a lower symmetry."}, "notes": ["The calculation keeps the crystal's symmetry, so it could miss a gap that needs orbitals or charges to order, or atoms to pair.", "The change that spin–orbit coupling makes to the gap is from HSE06 made self-consistent with it.", "A gap that the coupling opens usually lies between inverted bands."], "caution": "The crystal's structure or ground state is in some doubt; see the notes after the results.", "values": {"band_gap_eV": 0.0, "band_gap_with_spin_orbit_eV": 0.09}, "structure": {"cell": {"a": 6.953, "c": 6.274}, "sites": [["Ca", "2c", "1/3", "2/3", 0.25], ["Hf", "2a", 0, 0, 0], ["Se", "6h", 0.8238, 0.6476, 0.25]], "relaxed_in": "r²SCAN+rVV10", "starting_structure": "a guess, made by putting other elements into a known structure and scaling its cell"}, "ground_state": {"method": "r²SCAN+rVV10", "program": "dft", "energy_above_hull_meV_per_atom": 359, "band_gap_eV": 0.0, "band_gap_with_spin_orbit_eV": 0.0, "magnetic_order": "none"}, "notes_on_the_results": {"notes": ["The bands touch, cross or nearly do, so any gap is under 0.05 eV.", "The band edges aren't followed once the gap has closed, so how far the bands overlap or have crossed is unknown.", "The remaining notes are on the crystal's structure and ground state.", "The ground state's bands, in r²SCAN+rVV10, touch or overlap only slightly, and that functional can close a real gap."]}, "run_times": {"this_property": ["HSE06 single point with band energies, 2 runs (10 atoms, 80 k-points): 51 s (bands at 5 k-points) and 51 s (bands at 7 k-points) on 16 vCPUs (AMD EPYC).", "HSE06+SOC single point with band energies, 3 runs (10 atoms, 80 k-points): from 4.2 min (bands at 3 k-points) to 8.3 min (bands at 21 k-points) on 32 vCPUs (AMD EPYC), summing to 19 min.", "Together these used 11 vCPU-hours."]}}